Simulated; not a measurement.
{"formula": "RhAu2Zn8", "space_group": "C2/m", "property": "orbital make-up of the electronic states", "method": {"name": "r²SCAN, with Löwdin's projections of the states", "program": "our DFT code", "known_error": "In our tests on 61 crystals, our DFT code and VASP agreed within 0.05 eV on a centre and 1 point on a share nine times in ten, but another choice of orbitals often changes a share by 10 to 60% of itself, and typically moves a centre by 0.1 eV, or by 0.3 for an early metal's d and 0.7 for a metal's p."}, "notes": ["Our DFT code projects the states on free atoms' orbitals, made orthogonal by Löwdin's method, and our own script averages over energy, so counts and shares are approximate.", "A shell's centre is the mean energy of the middle 80% of its filled states, over all its element's atoms, and its marks are the means around their 10% and 90% points. Its count includes its share of the bonds, so a formally empty shell has one too.", "In our tests against measurement (in arXiv:1505.05245 and arXiv:2007.11150), r²SCAN put the d states of Zn and Cd 1.6 to 3.2 eV too high.", "Energies are from the Fermi level, and states are counted down to −12 eV, or −17 for Zn 3d. A shell may have gaps between its marks, so its centre is a mean and needn't be a level. Weight in a distant band can pull a mark far out, and the centre too.", "Densities of states are of both spins, and are converged to about 5%, except beside narrow peaks and in dips. Those at the Fermi level are averaged over about 0.1 eV, so beside a steep edge they take in its tail.", "These states are calculated without spin–orbit coupling, which would split Au 5d."], "caution": "Some of these results are doubtful; see the notes after them.", "values": {"filled_shells": {"Rh 4d": {"electrons_per_atom": 8.9, "centre_eV": -2.34, "lower_mark_eV": -4.7, "upper_mark_eV": -1.0}, "Au 5d": {"electrons_per_atom": 9.8, "centre_eV": -5.24, "lower_mark_eV": -7.2, "upper_mark_eV": -4.0}, "Zn 3d": {"electrons_per_atom": 10.0, "centre_eV": -7.62, "lower_mark_eV": -8.3, "upper_mark_eV": -6.8}}, "states_at_the_fermi_level_per_eV_per_atom": 0.3, "mean_states_per_eV_per_atom_in_ranges_from_the_fermi_level": {"−1.5 to 0 eV": 0.37, "−0.3 to 0 eV": 0.31, "0 to 0.3 eV": 0.29, "0 to 1.5 eV": 0.26}, "shares_at_the_fermi_level_percent": {"Rh 4d": 14, "Au 5d": 4, "Zn 3d": 2, "the rest": 81}, "states_at_the_fermi_level_per_eV_per_atom_of_its_element": {"Rh 4d": 0.46, "Au 5d": 0.06, "Zn 3d": 0.007}}, "structure": {"cell": {"a": 17.538, "b": 4.35, "c": 4.531, "beta": 102.12}, "sites": [["Rh", "2a", 0, 0, 0], ["Au", "4i", 0.3312, 0, 0.2421], ["Zn", "4i", 0.0742, 0, 0.5534], ["Zn", "4i", 0.1537, 0, 0.1074], ["Zn", "4i", 0.2501, 0, 0.6766], ["Zn", "4i", 0.4286, 0, 0.8286]], "relaxed_in": "r²SCAN", "starting_structure": "a calculated one from the Alexandria database"}, "ground_state": {"method": "r²SCAN", "program": "our DFT code", "energy_above_hull_meV_per_atom": 65, "magnetic_order": "none"}, "notes_on_the_results": {"notes": ["Within 1.5 eV of the Fermi level the density of states, per eV and atom and averaged over about 0.1 eV, is highest (0.47) at the lower end of that range. Within 1.5 eV of the Fermi level it is lowest (0.23) at the upper end of that range.", "The rest of the states lies in shells that aren't named, such as most elements' outer s, or in no orbital, as between the atoms. At the Fermi level it is so large that the named shells are a poor description. Most metals' empty p shells aren't projected on, so their neighbours' counts and shares take in part of that weight."]}, "run_times": {"this_property": ["Our DFT code, r²SCAN single point with density of states (11 atoms, 648 k-points, 3,840-point k-mesh for the density of states): 74 s on 16 vCPUs (AMD EPYC)."]}}